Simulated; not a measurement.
{"material": "amorphous In₅₇Zn₄₃ oxide", "family": "amorphous oxide semiconductors", "design": {"base": "Zn", "second": "In", "second_percent": 57, "third": null, "third_percent": 0, "fourth": null, "fourth_percent": 0}, "nominal_atomic_percent": {"In": 24.95, "O": 56.24, "Zn": 18.82}, "method": "One cell of this glass, which learned potentials quenched from the melt and DFT then relaxed. One cell's values scatter about the glass's. Springs kept the hot anions from pairing. So fast a quench leaves more disorder than a real glass has, and the composition may really crystallise or unmix. VASP then calculated the cells in r²SCAN+rVV10 at one k-point, without spin. A cell counts as relaxed if no force is over 0.15 eV/Å. A learned potential proposes how the ions follow a strain or a field, and directions in which it slides are pinned. That can leave one cell's modulus a fifth too high. The moduli are Voigt's averages, an upper bound. Neighbours are counted within 1.32 times the cation's usual distance to its three nearest anions, and their means are over the cations. The mean bond length averages each kind of bond's median. The formation energy is from the elements' crystals and molecules, whose runs had their own cutoff and k-meshes, with no correction. The electrons' responses are plain r²SCAN's. ε∞ is from our DFT code, by perturbation theory on a 3×3×3 mesh, with the cells as VASP had relaxed them. The ions' part of κ is VASP's, with Born charges from a finite field at one k-point. The spectrum is VASP's, of independent electrons on a 3×3×3 mesh, with the empty bands raised by HSE06's shift. Tauc's line is fitted where α is 30,000 to 200,000 per cm, and no gap is given where it ends well below the cells' lowest transitions. The index is at 633 nm, from our DFT code's ε∞, with that spectrum's dispersion.", "check_against_measurements": {"summary": "Against measurements on dense films and bulk glasses of oxides and oxynitrides, this method's mean error, and its root-mean-square error in a change, were: density 1% low and 5% (45 cases); Young's modulus 18% low and 21% (29 cases); index 1% high and 3% (34 cases); dielectric constant κ 3% low and 37% (76 cases); Tauc gap 13% low and 23% (31 cases, and 1 with no value). Over amorphous materials of all sorts, they were 1% high and 2% for 50 bond lengths, and 1% high and 13% for 53 coordination numbers. No formation energy or thermal conductivity was compared. Those cases had ε∞ from VASP's finite field at one k-point, so the index and κ with our DFT code's ε∞ haven't been compared with measurements.", "properties": {"density": {"bar": "met", "least_change_taken_as_resolved": "12%"}, "Young's modulus": {"bar": "missed, with an error in a change of 21% (23% among films), against a bar of 11% and 64% for predicting no change", "least_change_taken_as_resolved": "26%"}, "refractive index": {"bar": "missed, with an error in a change of 4.1% among films, against a bar of 3.5% and 19% for predicting no change", "least_change_taken_as_resolved": "7%"}, "dielectric constant κ": {"bar": "missed, with an error in a change of 37% (45% among films), against a bar of 15% and 90% for predicting no change", "least_change_taken_as_resolved": "57%"}, "mean bond length": {"bar": "missed, with an error in a change of 2.7% among films, against a bar of 2% and 22% for predicting no change", "least_change_taken_as_resolved": "4%"}, "mean coordination number": {"bar": "missed, with an error in a change of 13% (15% among films), against a bar of 10% and 69% for predicting no change", "least_change_taken_as_resolved": "17%"}}}, "atoms_in_the_cell": {"In": 26, "O": 58, "Zn": 19}, "density_g_per_cm3": 6.639, "youngs_modulus_gpa": 117.728, "mean_coordination": 5.044, "mean_bond_length_angstrom": 2.103, "formation_energy_ev_per_atom": -1.702, "static_dielectric_constant": 14.156, "refractive_index": 2.236, "bulk_modulus_gpa": 120.795, "shear_modulus_gpa": 44.008, "electronic_dielectric_constant": 4.612, "hse06_gap_between_levels_at_gamma_ev": 2.096, "failures": [], "structure_from_the_learned_potential": {"cubic_cell_side_angstrom": 10.899, "positions_angstrom": {"In": [[6.498, 1.132, 9.899], [9.532, 5.292, 0.047], [4.155, 3.538, 8.007], [9.402, 5.228, 6.652], [6.696, 4.564, 9.694], [2.253, 0.511, 9.084], [3.351, 8.499, 3.698], [3.459, 0.556, 5.979], [3.815, 5.611, 2.105], [8.54, 8.225, 3.331], [2.289, 5.512, 5.011], [9.093, 9.964, 0.846], [0.728, 10.025, 6.658], [9.622, 10.794, 8.858], [7.857, 2.501, 1.741], [3.981, 6.326, 9.811], [7.621, 2.072, 6.766], [2.643, 2.767, 3.25], [0.867, 7.591, 1.902], [6.551, 6.97, 1.031], [2.749, 0.101, 1.438], [0.274, 2.103, 0.815], [1.104, 2.514, 6.497], [1.141, 8.141, 9.826], [3.616, 8.3, 6.867], [1.328, 5.4, 8.087]], "O": [[2.785, 10.119, 7.528], [5.099, 7.162, 2.698], [2.403, 9.776, 10.482], [5.696, 8.201, 7.354], [10.779, 3.816, 7.563], [1.835, 8.648, 5.469], [2.325, 6.82, 0.336], [7.533, 10.711, 6.445], [7.477, 8.826, 1.609], [8.086, 4.049, 7.913], [2.638, 3.977, 1.451], [2.24, 1.634, 10.793], [8.238, 1.491, 8.742], [10.504, 8.41, 0.455], [4.39, 9.714, 1.858], [10.72, 6.343, 9.358], [2.766, 4.543, 9.507], [5.37, 7.85, 10.332], [3.907, 6.967, 5.309], [9.246, 1.825, 5.469], [2.918, 1.879, 7.588], [10.839, 3.654, 10.369], [8.199, 9.361, 9.557], [6.795, 0.253, 3.703], [5.182, 10.563, 9.519], [2.659, 4.376, 6.728], [7.295, 0.678, 0.878], [8.099, 3.599, 10.875], [1.348, 0.672, 5.286], [4.174, 1.703, 1.869], [0.052, 5.565, 1.492], [6.617, 3.226, 3.205], [10.176, 0.53, 10.795], [1.298, 1.287, 2.473], [7.12, 8.265, 4.805], [1.746, 9.454, 2.638], [10.374, 7.343, 3.526], [3.837, 4.468, 3.901], [2.254, 6.664, 3.188], [8.002, 6.159, 2.466], [10.769, 9.058, 8.392], [9.187, 4.667, 4.648], [4.045, 1.943, 4.618], [6.357, 5.305, 5.433], [8.376, 6.995, 7.289], [5.305, 5.358, 8.356], [0.466, 6.123, 6.203], [9.863, 9.369, 5.612], [5.272, 2.832, 9.808], [0.378, 0.885, 7.966], [1.099, 3.53, 4.554], [9.572, 10.233, 2.995], [4.332, 9.763, 5.125], [2.577, 7.227, 8.422], [5.22, 5.31, 0.456], [5.641, 2.622, 6.696], [9.792, 2.793, 2.306], [7.881, 6.349, 10.264]], "Zn": [[1.494, 4.885, 0.171], [3.818, 2.873, 0.284], [8.717, 0.133, 4.659], [6.329, 9.025, 8.957], [8.197, 8.778, 6.49], [4.295, 9.334, 10.808], [6.206, 10.277, 2.06], [6.19, 10.021, 5.23], [5.143, 3.719, 5.14], [0.145, 7.761, 5.26], [0.527, 10.711, 3.59], [7.389, 4.876, 3.835], [9.536, 3.084, 8.981], [9.116, 7.612, 9.069], [10.132, 2.952, 4.195], [5.698, 6.905, 4.536], [5.467, 1.618, 3.323], [9.943, 5.465, 3.087], [6.429, 6.392, 7.105]]}}, "structure_relaxed_by_dft": {"cubic_cell_side_angstrom": 10.884, "positions_angstrom": {"In": [[6.489, 1.132, 9.884], [9.508, 5.284, 0.074], [4.151, 3.538, 7.99], [9.377, 5.216, 6.65], [6.692, 4.558, 9.675], [2.253, 0.517, 9.071], [3.359, 8.494, 3.682], [3.466, 0.564, 5.978], [3.798, 5.613, 2.092], [8.534, 8.215, 3.318], [2.29, 5.508, 5.004], [9.064, 9.957, 0.831], [0.734, 10.015, 6.64], [9.606, 10.788, 8.831], [7.842, 2.482, 1.747], [3.976, 6.321, 9.795], [7.611, 2.068, 6.751], [2.641, 2.766, 3.242], [0.866, 7.589, 1.903], [6.544, 6.953, 1.032], [2.734, 0.103, 1.436], [0.274, 2.108, 0.81], [1.093, 2.511, 6.486], [1.131, 8.131, 9.808], [3.609, 8.288, 6.857], [1.316, 5.389, 8.08]], "O": [[2.782, 10.106, 7.52], [5.096, 7.159, 2.689], [2.388, 9.764, 10.468], [5.687, 8.203, 7.335], [10.756, 3.805, 7.554], [1.837, 8.63, 5.459], [2.34, 6.822, 0.345], [7.526, 10.695, 6.461], [7.466, 8.803, 1.601], [8.056, 4.048, 7.905], [2.624, 3.968, 1.448], [2.237, 1.636, 10.776], [8.231, 1.496, 8.729], [10.485, 8.405, 0.454], [4.37, 9.695, 1.861], [10.711, 6.33, 9.362], [2.766, 4.536, 9.49], [5.367, 7.839, 10.318], [3.909, 6.953, 5.306], [9.245, 1.812, 5.468], [2.91, 1.885, 7.578], [10.819, 3.658, 10.36], [8.188, 9.364, 9.554], [6.79, 0.234, 3.702], [5.165, 10.556, 9.496], [2.654, 4.378, 6.721], [7.285, 0.663, 0.875], [8.08, 3.591, 10.874], [1.355, 0.679, 5.274], [4.168, 1.694, 1.86], [0.062, 5.567, 1.496], [6.604, 3.208, 3.212], [10.164, 0.535, 10.771], [1.284, 1.293, 2.471], [7.13, 8.243, 4.807], [1.739, 9.446, 2.637], [10.361, 7.337, 3.522], [3.837, 4.47, 3.887], [2.25, 6.66, 3.188], [8.006, 6.137, 2.449], [10.75, 9.049, 8.369], [9.182, 4.652, 4.649], [4.035, 1.937, 4.605], [6.367, 5.289, 5.428], [8.366, 6.984, 7.292], [5.293, 5.36, 8.345], [0.456, 6.107, 6.199], [9.854, 9.37, 5.594], [5.266, 2.832, 9.786], [0.378, 0.889, 7.949], [1.106, 3.538, 4.546], [9.551, 10.225, 2.975], [4.323, 9.756, 5.117], [2.567, 7.221, 8.411], [5.215, 5.296, 0.457], [5.627, 2.605, 6.687], [9.775, 2.811, 2.294], [7.869, 6.343, 10.253]], "Zn": [[1.489, 4.885, 0.165], [3.816, 2.884, 0.275], [8.697, 0.121, 4.649], [6.328, 9.011, 8.944], [8.2, 8.761, 6.493], [4.283, 9.321, 10.784], [6.192, 10.243, 2.054], [6.183, 9.986, 5.243], [5.145, 3.708, 5.119], [0.139, 7.743, 5.262], [0.514, 10.701, 3.586], [7.389, 4.862, 3.826], [9.519, 3.079, 8.979], [9.101, 7.603, 9.072], [10.133, 2.935, 4.183], [5.698, 6.889, 4.526], [5.455, 1.587, 3.321], [9.955, 5.449, 3.103], [6.416, 6.388, 7.092]]}}, "run_times": ["melt and quench on the learned potential PET-MAD-S 1.6, 2 runs (98 atoms): 2,849 to 3,871 s each on 16 vCPUs (AMD EPYC).", "r²SCAN response to a field in our DFT code, 4 runs (96 to 103 atoms): 30 to 36 s each on one H100."]}